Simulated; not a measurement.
{"series": "elimination from an adsorbed fragment, as the site's atoms change (reaction: SiH₂Cl* + H* → SiH₂* + HCl(g); crystal: Si; face: (001)-2×1; cover of the other sites: H; site: the two atoms of one dimer)", "what_changes": "the site's atoms", "about": "These values are gathered from the members' own records, and the series may have further members that aren't given here. A pair of members is compared in the methods that have both. The methods disagree on it if two put it in opposite orders, each by more than any stated margin, and it's otherwise too close to tell if one is within that margin. Signs are counted likewise. A percentage is null where the mean size is within the margin. Agreement between methods doesn't show that they're right.", "quantities": [{"quantity": "the reaction energy, in eV", "methods_and_checks": [{"for": ["at the two atoms of one dimer (Ge–SiH₂Cl and Ge–H)"], "about": "Plane-wave PAW DFT on slabs in the DFT code, with no zero-point terms. A learned potential proposed the structures, r²SCAN+rVV10 converged them, and any other method is a single point on those. This sort of step hasn't been checked against measurements. Where 17 of our saddles' energies from the gas were set against experiments, mostly for small molecules on silicon and metals, r²SCAN+rVV10 was off by 0.38 eV on average (70% of their mean size), and too low in 16. On the same structures the error was 0.30 eV (55%) in rev-vdW-DF2, 0.28 eV (51%) in RPBE. RPBE has no dispersion term, so can put a state that dispersion binds, as it does a large adsorbed molecule, far too high. The methods' agreement is therefore also counted without it."}, {"for": ["at the two atoms of one dimer (Si–SiH₂Cl and Si–H)"], "about": "Plane-wave PAW DFT on slabs in the DFT code, with no zero-point terms. A learned potential proposed the structures, r²SCAN+rVV10 converged them, and any other method is a single point on those. This sort of step hasn't been checked against measurements. Where 17 of our saddles' energies from the gas were set against experiments, mostly for small molecules on silicon and metals, r²SCAN+rVV10 was off by 0.38 eV on average (70% of their mean size), and too low in 16. On the same structures the error was 0.30 eV (55%) in rev-vdW-DF2, 0.28 eV (51%) in RPBE. RPBE has no dispersion term, so can put a state that dispersion binds, as it does a large adsorbed molecule, far too high. The methods' agreement is therefore also counted without it. A value “on a cluster” is a hybrid's on the slab, corrected to the named method on a cluster that is cut from it, and so isn't independent of that hybrid's."}], "members": [{"member": "at the two atoms of one dimer (Ge–SiH₂Cl and Ge–H)", "note": "Its own record lists a doubt.", "r²SCAN+rVV10": 1.98, "HSE06-D3(BJ)": 2.03, "rev-vdW-DF2": 1.85, "RPBE": 1.65, "ωB97M-V": 2.15}, {"member": "at the two atoms of one dimer (Si–SiH₂Cl and Si–H)", "r²SCAN+rVV10": 2.15, "CCSD(T) on a cluster": 2.24, "HSE06-D3(BJ)": 2.18, "rev-vdW-DF2": 2.07, "RPBE": 1.83, "ωB97M-V": 2.3}], "agreement": {"margin": 0.03, "all methods but RPBE and CCSD(T) on a cluster": {"on_each_member's_sign": {"agree": 2, "disagree": 0}, "on_each_pair's_order": {"agree": 1, "disagree": 0}}, "all methods": {"on_each_member's_sign": {"agree": 2, "disagree": 0}, "on_each_pair's_order": {"agree": 1, "disagree": 0}}, "HSE06-D3(BJ) against r²SCAN+rVV10": {"on_each_member's_sign": {"agree": 2, "disagree": 0}, "on_each_pair's_order": {"agree": 1, "disagree": 0}, "mean_difference": 0.04, "mean_absolute_difference_as_percent_of_the_mean_size": 1.9, "mean_absolute_difference_in_changes_between_members_as_percent_of_their_mean_size": 11.8}, "rev-vdW-DF2 against r²SCAN+rVV10": {"on_each_member's_sign": {"agree": 2, "disagree": 0}, "on_each_pair's_order": {"agree": 1, "disagree": 0}, "mean_difference": -0.105, "mean_absolute_difference_as_percent_of_the_mean_size": 5.1, "mean_absolute_difference_in_changes_between_members_as_percent_of_their_mean_size": 29.4}, "ωB97M-V against r²SCAN+rVV10": {"on_each_member's_sign": {"agree": 2, "disagree": 0}, "on_each_pair's_order": {"agree": 1, "disagree": 0}, "mean_difference": 0.16, "mean_absolute_difference_as_percent_of_the_mean_size": 7.7, "mean_absolute_difference_in_changes_between_members_as_percent_of_their_mean_size": 11.8}, "RPBE against r²SCAN+rVV10": {"on_each_member's_sign": {"agree": 2, "disagree": 0}, "on_each_pair's_order": {"agree": 1, "disagree": 0}, "mean_difference": -0.325, "mean_absolute_difference_as_percent_of_the_mean_size": 15.7, "mean_absolute_difference_in_changes_between_members_as_percent_of_their_mean_size": 5.9}}}]}